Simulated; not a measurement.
{"formula": "Ti0.25Hf0.75Si2", "space_group": "Cmcm", "property": "random alloy", "of": {"alloy": "Ti1-xHfxSi2", "x": 0.75}, "method": {"name": "r²SCAN on a special quasirandom cell of 60 atoms, at 0 K and without the entropy of mixing", "program": "The DFT code, and icet 4.0 for the arrangement", "known_error": "We have no test on such alloys, and in our tests on eight alloys of two metals, the mixing energy missed the measured or fitted one by 17 meV per atom on average, and by 48 in Cu–Au."}, "notes": ["Neither end member was found to have moments, and the cell was calculated without spin.", "The distances are means over each shared site's 10 nearest atoms.", "The formation energy is relative to hcp Hf, ω-Ti (lower in r²SCAN than its usual form) and diamond Si."], "values": {"mixing_energy_meV_per_atom": 12.5, "interaction_parameter_eV_per_shared_site": 0.199, "formation_energy_eV_per_atom": -0.546, "density_g_per_cm3": 7.11, "volume_Å3_per_atom": 15.72, "volume_above_vegards_law_percent": 0.4, "mean_nearest_neighbour_distances_Å": {"Ti–Si": 2.72, "Hf–Si": 2.76}}, "structure": {"cell": {"a": 3.627, "b": 14.343, "c": 3.626}, "sites": [[{"Ti": 0.25, "Hf": 0.75}, "4c", 0, 0.1052, 0.25], ["Si", "4c", 0, 0.4455, 0.25], ["Si", "4c", 0, 0.75, 0.25]], "relaxed_in": "r²SCAN", "starting_structure": "one between the relaxed TiSi2 and HfSi2, both begun in the structure of TiSi2, which is a calculated one from the Materials Project"}, "ground_state": {"method": "r²SCAN", "program": "dft", "energy_above_hull_meV_per_atom": 20}, "notes_on_the_results": {"notes": ["Among measured and predicted phases the hull is of HfSi (Pnma), TiSi2 (Cmcm) and Si, and lies 8 meV per atom below the end members in this structure, from which the mixing energy is taken.", "The mixing energy takes the end members on the cell's own k-points, and would be 11.9 meV per atom with them on their usual meshes. In our tests on small cells of metals, the k-points left errors of up to 4 meV per atom in the mixing energy.", "The structure is the supercell's average, in TiSi2's symmetry, and the atoms lie up to 0.11 Å from its sites. A learned potential took the relaxation's first steps, and DFT finished it.", "The TiSi₂ on the hull lies 23 meV per atom below its usual form, which is in space group Fddd (COD 1532210)."]}, "run_times": {"this_property": ["r²SCAN single point, 5 runs (6 atoms): from 7 s (384 k-points, light settings) to 11 s (384 k-points, spin-polarised, light settings) on 4 vCPUs (Intel Xeon), summing to 44 s.", "r²SCAN single point (6 atoms, 1,200 k-points): 9 s on 16 vCPUs (AMD EPYC).", "r²SCAN relaxation (6 atoms, 540 k-points, 6 steps): 12 s on 4 vCPUs (Intel Xeon 6975P-C).", "r²SCAN single point with band energies (6 atoms, 540 k-points, bands at 400 k-points): 5 s on 16 vCPUs (AMD EPYC).", "The learned potential PET-MAD, first guess at the structure, which DFT may not use (6 atoms): 15 s on 4 vCPUs (Intel Xeon).", "r²SCAN single point, 5 runs (6 atoms): from 7 s (320 k-points, light settings) to 14 s (896 k-points) on 4 vCPUs (AMD EPYC), summing to 52 s.", "r²SCAN single point, 2 runs: 17 s (6 atoms, 1,200 k-points) and 2.8 min (60 atoms, 120 k-points) on 16 vCPUs (AMD EPYC).", "r²SCAN relaxation (6 atoms, 384 k-points, 5 steps): 13 s on 4 vCPUs (AMD EPYC).", "r²SCAN relaxation, 2 runs: 10 s (6 atoms, 896 k-points, 4 steps) and 2.5 min (60 atoms, 48 k-points, 5 steps) on 16 vCPUs (AMD EPYC).", "r²SCAN single point with band energies (6 atoms, 448 k-points, bands at 369 k-points): 9 s on 16 vCPUs (AMD EPYC).", "The learned potential PET-MAD, relaxations of the shaken end members, with the choice of their supercell (60 atoms): 29 s on 4 vCPUs (AMD EPYC).", "icet and the learned potential PET-MAD, search for a special quasirandom structure, and its relaxation to start DFT from (60 atoms): 35 s on 4 vCPUs (AMD EPYC).", "Together these used 1.9 vCPU-hours.", "Its runs, timed or not, include those on its pure end members."]}}